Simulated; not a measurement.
{"property": "formation energy and charge levels of a defect in a 2D semiconductor or insulator", "host": "monolayer WSi₂N₄ (MoSi₂N₄ type (α₁))", "formula": "WSi2N4", "defect": "Sb on a site of Si", "symbol": "Sb_Si", "series": ["Atoms on a site of Si, in monolayer WSi₂N₄, with what is put in changing", "Monolayers with Sb on the site of a cation, with the host changing"], "method": "Plane-wave PAW DFT in our DFT code, on a free-standing monolayer that repeats only in its plane, with no symmetry and no vibrations. r²SCAN+rVV10 made 66 rough relaxations in a cell of 112 sites at one k-point, from different sites, remade bonds, random moves and net spins, and from the lowest neutral shapes among 120 relaxations in the learned potential PET-MAD and in another. r²SCAN+rVV10 relaxed the lowest few at each charge in the main cell of 252 sites at Γ, and HSE06, which has no dispersion here, relaxed the lowest few of those, and each charge's shape at the next. r²SCAN+rVV10 also tried HSE06's lowest. rev-vdW-DF2 relaxed only r²SCAN+rVV10's lowest, or failing that HSE06's. Each of these three functionals has its own lattice, which is held. Forces were brought under 0.025 eV/Å. The charges from −2 to +2 were tried. The screened hybrid is a single point on HSE06's structure. It is r²SCAN with a share of exact exchange that follows the sheet's calculated screening, from 11% at short range to 100% at long range. Spin–orbit coupling is only in the values that name it, which are single points with any moment along the normal. Each listed charge's lowest state in the main cell was tested by our DFT code's search for lower electronic states. A charged cell is corrected to a lone defect by our own form of the dielectric-slab correction (after Komsa and others, Phys. Rev. X 4, 031044), with r²SCAN+rVV10's static polarisabilities and the far atoms' potentials.", "lab_check_and_known_error": "This kind missed its lab check for levels, sites and ionisation energies, and passed it for the type of doping. The levels were measured by tunnelling in Mo and W dichalcogenides on substrates, while these sheets are free, and are themselves uncertain by 0.1 to 0.35 eV. With spin–orbit shifts added, HSE06's one-electron levels missed 21 measured depths by 0.30 eV on average (14% of the gap, against a mark of 10%), mostly by being shallower, and ordered 87% of clearly different pairs rightly. Its charge transition levels missed 12 by 0.29 eV (15%), the screened hybrid's by 0.27 (14%), and both ordered only 55% rightly. HSE06 had the measured type of doping in 24 of 26 cases, and the site, shape or spin in 10 of 14, some of them measured on thicker crystals, and two hosts' ionisation energies missed by 3% on average. Before doubtful measurements were set aside those were 25 of 29, 10 of 15 and, for three hosts, 6%. No formation energy was checked against a measurement. In r²SCAN+rVV10, and mostly in Mo and W dichalcogenides, a cell about twice as large moved formation energies and levels by 0.02 eV on average (under 1% of the mean energy or gap), though a shallow carrier's can move by 0.2. In that functional VASP repeated 49 formation energies to 0.02 eV on average (0.7% of their mean size), and 99 levels to under 0.01 eV (0.3% of the gap). In 59 cases from across this kind, a search with three times the starts found an HSE06 state that was over 0.1 eV lower (4% of a typical gap) at 10 of 195 charges, by up to 0.85 eV, though at none in a Mo or W dichalcogenide.", "definitions": "A defect counts as named while its guests stay near their sites and no other atom leaves its own by most of a bond. Other defects of the same atoms, such as swaps, weren't searched in full. Charge transition levels are thermodynamic, between the lowest shapes and spins found at each charge, and include the weakly screened energy of charging a sheet in vacuum. Of the band gaps, only the screened hybrid's and G₀W₀'s have that energy too, so a level just beyond another method's edge (a negative depth) can be inside a free sheet's gap. The screened hybrid's depths can be a few tenths of an eV too large, as its gap is mostly wider than G₀W₀'s and lacks spin–orbit coupling. A substrate or a dielectric would narrow the gap, and make donors and acceptors shallower. A carrier spreads over the cell if its mean weight on the outer half of the atoms is over 60% of that on all. A charge that is only such a carrier isn't counted, and a method that doesn't hold a charge has no value for its levels. A defect that is positive at mid-gap acts as a donor, and one that is negative as an acceptor, while a neutral one may still be a deep trap. There two charges are given where a level lies within 0.1 eV, and a neutral defect's spread carrier counts as given up. The screening length is 2π times the in-plane polarisability. One-electron levels are Kohn–Sham eigenvalues above that method's valence band, aligned by the far atoms with no charge correction. They're among the ten bands on either side of the last filled one, less those that spread over the cell. Without spin or spin–orbit coupling each holds two electrons. HSE06's solid reservoirs have r²SCAN+rVV10's cells, which are scaled to its own minimum unless they hold layers, chains or molecules. In a limit that is rich in one of the host's elements, the monolayer sets the other's, and no further compound is considered. A method in which the monolayer is unstable against its elements has no such limits. Heights count from the bent sheet, and nearest atoms are in Å from the defect's middle, with z along the normal. Moments are Hirshfeld's. A small v is a vacancy.", "notes": ["At the charge +2, r²SCAN+rVV10 didn't hold a further hole at the defect.", "In r²SCAN+rVV10 the level to the charge -2 lies well inside the conduction band, and isn't listed."], "host_values": {"lattice_constants_Å": {"HSE06": [2.889], "r²SCAN+rVV10": [2.892], "rev-vdW-DF2": [2.907]}, "bonds_in_HSE06_Å": {"Si–N": [1.73, 1.74], "W–N": [2.08]}, "band_gap_eV": {"HSE06": 2.64, "screened hybrid": 3.26, "r²SCAN+rVV10": 2.24, "rev-vdW-DF2": 2.08, "r²SCAN+rVV10 with spin–orbit coupling": 2.23, "G₀W₀ from r²SCAN, on HSE06's structure": 3.07}, "valence_band_from_the_vacuum_eV": {"HSE06": -5.48, "screened hybrid": -5.79, "r²SCAN+rVV10": -5.22, "rev-vdW-DF2": -5.35, "r²SCAN+rVV10 with spin–orbit coupling": -5.22}, "static_screening_length_in_r²SCAN+rVV10_Å": 46.8, "formation_energy_eV_per_formula_unit": {"HSE06": -7.08, "r²SCAN+rVV10": -7.95, "rev-vdW-DF2": -7.24}}, "formation_energy_when_neutral_eV": {"from solid Sb (R-3m) and diamond-structure Si": {"HSE06": 4.47, "r²SCAN+rVV10": 4.23, "rev-vdW-DF2": 3.97}}, "charge_with_the_Fermi_level_at_mid_gap": {"HSE06": "-1", "screened hybrid": "-1", "r²SCAN+rVV10": "-1", "rev-vdW-DF2": "-1"}, "charges_stable_within_the_gap": {"HSE06": [0, -1], "screened hybrid": [1, 0, -1]}, "charge_transition_levels": [{"transition": "(+1/0)", "caution": "Some of these results are doubtful; see the notes after them.", "from_the_vacuum_eV": {"HSE06": -5.6, "screened hybrid": -5.55, "r²SCAN+rVV10": -5.38, "rev-vdW-DF2": -5.51, "r²SCAN+rVV10 with spin–orbit coupling": -5.38}, "above_the_valence_band_eV": {"HSE06": -0.11, "screened hybrid": 0.24, "r²SCAN+rVV10": -0.16, "rev-vdW-DF2": -0.16, "r²SCAN+rVV10 with spin–orbit coupling": -0.16}, "below_the_conduction_band_eV": {"HSE06": 2.75, "screened hybrid": 3.02, "r²SCAN+rVV10": 2.4, "rev-vdW-DF2": 2.24, "r²SCAN+rVV10 with spin–orbit coupling": 2.39}, "notes_on_the_results": {"caution": ["The defect overlaps its images, so this value depends on the cell's size. In r²SCAN+rVV10 it moves by -0.13 eV from Γ to the zone's boundary."]}}, {"transition": "(0/-1)", "from_the_vacuum_eV": {"HSE06": -4.68, "screened hybrid": -4.64, "r²SCAN+rVV10": -4.55, "rev-vdW-DF2": -4.69, "r²SCAN+rVV10 with spin–orbit coupling": -4.55}, "above_the_valence_band_eV": {"HSE06": 0.81, "screened hybrid": 1.16, "r²SCAN+rVV10": 0.67, "rev-vdW-DF2": 0.66, "r²SCAN+rVV10 with spin–orbit coupling": 0.67}, "below_the_conduction_band_eV": {"HSE06": 1.83, "screened hybrid": 2.1, "r²SCAN+rVV10": 1.57, "rev-vdW-DF2": 1.42, "r²SCAN+rVV10 with spin–orbit coupling": 1.56}}], "agreement_of_the_methods": "HSE06, r²SCAN+rVV10 and rev-vdW-DF2 agree on the sign of the formation energy from the elements, and span 0.50 eV, or 11% of the largest. HSE06, screened hybrid, r²SCAN+rVV10 and rev-vdW-DF2 agree on its charge at mid-gap. From the vacuum, the 4 functionals' (+1/0) levels span 0.22 eV, or 8% of HSE06's gap. From the vacuum, the 4 functionals' (0/-1) levels span 0.14 eV, or 5% of HSE06's gap.", "states": [{"charge": 1, "method": "HSE06", "net_spin_μB": 0, "structure": "One Sb lies 1.66 Å outwards from a site of Si, with 3 N at 2.06 Å. From it, that site's other neighbours are 1 N at 3.52 Å.", "Bader_charges_e": ["Sb +1.82"], "one_electron_levels_in_the_gap_eV": {"HSE06": ["0.36: empty, 51% on W, 43% on N, 6% on Si"], "r²SCAN+rVV10 with spin–orbit coupling": ["0.18 (×2): empty"]}, "charge_correction_eV": 1.18, "nearest_atoms": ["Sb 0.00 0.00 4.64", "N 0.00 0.00 1.11", "N 1.53 -0.88 3.58", "N 0.00 1.77 3.58", "N -1.53 -0.88 3.58", "Si -1.43 2.50 2.98", "Si 1.45 -2.49 2.98", "Si 2.88 -0.01 2.98", "Si 1.43 2.50 2.98", "Si -1.45 -2.49 2.98", "Si -2.88 -0.01 2.98"]}, {"charge": 0, "method": "HSE06", "net_spin_μB": 1, "structure": "One Sb lies 1.64 Å outwards from a site of Si, with 3 N at 2.05 Å. From it, that site's other neighbours are 1 N at 3.49 Å.", "largest_moments_μB": ["N 0.23", "W 0.07", "W 0.07", "W 0.07"], "Bader_charges_e": ["Sb +1.79"], "one_electron_levels_in_the_gap_eV": {"HSE06": ["0.62: down, empty, 49% on N, 46% on W, 5% on Si"], "r²SCAN+rVV10 with spin–orbit coupling": ["0.31: empty"]}, "nearest_atoms": ["Sb 0.00 0.00 4.62", "N 0.00 0.00 1.13", "N 0.00 1.78 3.59", "N 1.54 -0.89 3.59", "N -1.54 -0.89 3.59", "Si -1.43 2.50 2.98", "Si 1.45 -2.49 2.98", "Si -1.45 -2.49 2.98", "Si 2.88 -0.01 2.98", "Si 1.43 2.50 2.98", "Si -2.88 -0.01 2.98"]}, {"charge": -1, "method": "HSE06", "net_spin_μB": 0, "structure": "One Sb lies 1.61 Å outwards from a site of Si, with 3 N at 2.05 Å. From it, that site's other neighbours are 1 N at 3.42 Å.", "Bader_charges_e": ["Sb +1.76"], "one_electron_levels_in_the_gap_eV": {"HSE06": ["0.32: filled, 50% on W, 45% on N, 6% on Si"], "r²SCAN+rVV10 with spin–orbit coupling": ["0.33 (×2): filled"]}, "charge_correction_eV": 1.04, "nearest_atoms": ["Sb 0.00 0.00 4.60", "N 0.00 0.00 1.18", "N 0.00 1.79 3.61", "N 1.55 -0.90 3.61", "N -1.55 -0.90 3.61", "Si -1.43 2.50 2.98", "Si 1.45 -2.49 2.98", "Si 2.88 -0.01 2.98", "Si 1.43 2.50 2.98", "Si -2.88 -0.01 2.98", "Si -1.45 -2.49 2.98"]}], "lowest_neutral_shapes_of_the_search": [{"method": "r²SCAN+rVV10, roughly, in the small cell", "above_the_lowest_eV": 0.0, "net_spin_μB": 1, "structure": "One Sb lies 1.65 Å outwards from a site of Si, with 3 N at 2.06 Å. From it, that site's other neighbours are 1 N at 3.50 Å."}, {"method": "r²SCAN+rVV10, roughly, in the small cell", "above_the_lowest_eV": 2.3, "net_spin_μB": 1, "structure": "One Sb lies 0.69 Å outwards from a site of Si, with 4 N at 1.97 (×3) and 2.34 Å."}], "run_times": ["r²SCAN+rVV10 single point in our DFT code (112 atoms): 21 s on 4 vCPUs (AMD EPYC).", "r²SCAN+rVV10 rough relaxations of the search, up to eight in turn, in our DFT code, 14 runs (112 atoms): 34 to 11,776 s each on 4 vCPUs (AMD EPYC 9755).", "relaxations with a learned potential, and not DFT (112 atoms): 7 s on one shared H100.", "relaxations with the learned potential PET-MAD, and not DFT (112 atoms): 211 s on 16 vCPUs (AMD EPYC).", "r²SCAN+rVV10 single point in our DFT code, 5 runs (252 atoms): 49 to 244 s each on 16 vCPUs (AMD EPYC, AMD EPYC 9755).", "r²SCAN+rVV10 relaxation in our DFT code, 5 runs (252 atoms): 132 to 3,120 s each on 16 vCPUs (AMD EPYC 9755, Intel Xeon 6975P-C).", "HSE06 single point in our DFT code (252 atoms): 15 s on one H200.", "HSE06 relaxation in our DFT code, 3 runs (252 atoms): 15 to 21 s each on one H100.", "HSE06 search for a lower electronic state in our DFT code, 3 runs (252 atoms): 54 to 91 s each on one H100.", "r²SCAN+rVV10 search for a lower electronic state in our DFT code, 3 runs (252 atoms): 491 to 778 s each on 16 vCPUs (AMD EPYC 9755, Intel Xeon 6975P-C, Intel Xeon Platinum 8488C).", "screened hybrid single point in our DFT code (252 atoms): 31 s on one H200.", "screened hybrid single point with a search for a lower electronic state in our DFT code, 3 runs (252 atoms): 57 to 132 s each on one H100.", "rev-vdW-DF2 single point in our DFT code (252 atoms): 57 s on 16 vCPUs (AMD EPYC).", "rev-vdW-DF2 relaxation with a search for a lower electronic state in our DFT code, 3 runs (252 atoms): 176 to 456 s each on 16 vCPUs (AMD EPYC 9755).", "r²SCAN+rVV10 spin–orbit single point in our DFT code (252 atoms): 18 s on one H200.", "r²SCAN+rVV10 spin–orbit single point with a search for a lower electronic state in our DFT code, 3 runs (252 atoms): 26 to 44 s each on one H100."]}